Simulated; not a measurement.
{"formula": "AgAlCl4", "space_group": "I-4", "property": "effective masses", "method": {"name": "r²SCAN+rVV10 without spin–orbit coupling or phonons, as the bare bands' conductivity masses, averaged over each edge's carriers at 300 K", "program": "The DFT code and BoltzTraP2 26.3.1", "known_error": "We have no test on bands as narrow as its holes', whose masses depend strongly on the functional, and whose real carriers often hop as small polarons, while in our tests the electrons' masses of 12 semiconductors were 8% off HSE06's."}, "notes": ["A carrier's mass is the harmonic mean over directions.", "The distance to the next band is the least at one k-point, among the states within 0.1 eV of the edge.", "Coordinates of k are in the reciprocal axes of the conventional cell.", "The remaining notes are on the crystal's structure and ground state.", "r²SCAN+rVV10 puts Cu's and Ag's filled d levels too high, so such a compound's gap is typically 1 to 2 eV too narrow, and can close."], "structure": {"cell": {"a": 5.56, "c": 10.304}, "sites": [["Ag", "2a", 0, 0, 0], ["Al", "2c", 0, 0.5, 0.25], ["Cl", "8g", 0.1994, 0.2487, 0.3664]], "relaxed_in": "r²SCAN+rVV10", "starting_structure": "a calculated one, made by putting other elements into a structure from the Materials Project or the Crystallography Open Database and relaxing it with the learned potential PET-OMat"}, "values": {"electron_mass_mₑ": 0.46, "electron_masses_by_direction_mₑ": {"in the ab plane": 0.47, "along c": 0.46}, "electron_density_of_states_mass_mₑ": 0.46, "effective_density_of_conduction_states_at_300_K_per_cm3": 7.7e+18, "conduction_bottom_at": "Γ", "distance_to_the_next_conduction_band_eV": 2.0, "hole_mass_mₑ": 5.8, "hole_masses_by_direction_mₑ": {"in the ab plane": 4.5, "along c": 14}, "hole_density_of_states_mass_mₑ": 8.4, "effective_density_of_valence_states_at_300_K_per_cm3": 6.1e+20, "valence_top_at": "zone-boundary point k = (0.5, 0.5, 0)", "distance_to_the_next_valence_band_eV": 0.03}, "ground_state": {"method": "r²SCAN+rVV10", "program": "dft", "energy_above_hull_meV_per_atom": 14, "magnetic_order": "none"}, "notes_on_the_results": {"notes": ["The remaining notes are on the crystal's structure and ground state.", "The crystal lies 14 meV per atom above another structure of this formula, one from our own calculations in space group P2_1/c."]}, "run_times": {"this_property": ["r²SCAN+rVV10 single point with band energies, 2 runs (6 atoms, 4×4×4 k-mesh): 7 s (bands at 113 k-points) and 14 s (bands at 67 k-points) on 4 vCPUs (AMD EPYC).", "r²SCAN+rVV10 single point with band energies, 3 runs (6 atoms, 4×4×4 k-mesh): from 4 s (bands at 270 k-points) to 15 s (bands at 320 k-points) on 16 vCPUs, summing to 31 s.", "BoltzTraP2, band interpolation and Boltzmann transport (6 atoms, 4 bands, 410 irreducible k-points): 5 s on 4 vCPUs (AMD EPYC).", "Together these used 10 vCPU-minutes."]}}